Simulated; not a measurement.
{"series": "the reactions of one O vacancy (at O186, a vacancy of O) in a stack of GeO₂ on Ge(001), by the reagent", "what_changes": "the reagent", "about": "These values are gathered from the members' own records, and the series may have further members that aren't given here. A pair of members is compared in the methods that have both. The methods disagree on it if two put it in opposite orders, each by more than any stated margin, and it's otherwise too close to tell if one is within that margin. Signs are counted likewise. A percentage is null where the mean size is within the margin. Agreement between methods doesn't show that they're right.", "quantities": [{"quantity": "the barrier from the start, in eV", "methods_and_checks": ["Plane-wave PAW DFT, with waves that fade out about a cutoff of 510 eV and end at 561, the one k-point (¼, ¼, ¼) and 0.01 eV of Gaussian smearing. A learned potential proposed each route, and r²SCAN and HSE06 each relaxed its ends and its elastic band, unless a member's note says otherwise. The other hybrids are single points on HSE06's path, and the other functionals on r²SCAN's. Each member has its own lowest route, so the partner atoms can differ, as well as what the series changes. A route has a start and an end. Each is this route's own local minimum, with the reactants or the products side by side, and their lowest form can lie well under it. A site alone was relaxed once from the clean stack's structure, with no search for lower forms. Against 10 measured activation energies of H₂'s reaction with dangling bonds and of the H's loss, with zero-point terms, HSE06 was 0.35 eV off on average (16% of their size). That missed our marks, but beat predicting no change between like cases. The others' mean misses were: HISS 0.36 eV (17%), r²SCAN 0.39 eV (18%). At the Si and Ge of a channel, its barriers counted from H₂ in the gas were on average 0.33 eV too low (21%), and its energies to free an H atom 0.48 eV too high (18%). Some of the measured barriers count from H₂ dissolved in the oxide, which could move that first error by 0.1 eV (6%) either way. Those are all in Si, SiGe, SiC or SiO₂, and no other material's, passivant's or step's energy was checked."], "members": [{"member": "HF", "note": "The step is Ge–Ge + HF → Ge–F + H–Ge. In HSE06 and r²SCAN an atom over 5 Å away moves by over 0.4 Å between the ends, so the energies may include a change in the stack itself.", "HSE06": 1.1, "HISS": 1.16, "r²SCAN": 1.22, "r²SCAN+rVV10": 1.23, "RPBE": 1.15}, {"member": "H₂", "note": "The step is Ge–Ge + H₂ → Ge–H + H–Ge. In HSE06 and r²SCAN an atom over 5 Å away moves by over 0.4 Å between the ends, so the energies may include a change in the stack itself.", "HSE06": 1.55, "HISS": 1.64, "r²SCAN": 1.54, "r²SCAN+rVV10": 1.54, "RPBE": 1.48}, {"member": "H₂O", "note": "The step is Ge–Ge + H₂O → Ge–OH + H–Ge. In HSE06 and r²SCAN an atom over 5 Å away moves by over 0.4 Å between the ends, so the energies may include a change in the stack itself. In r²SCAN the top is that of the reactants' approach, and O194–H196 breaks between later images, so no rates are given. ", "HSE06": 0.56, "HISS": 0.72, "r²SCAN": 0.6, "r²SCAN+rVV10": 0.6, "RPBE": 0.42}, {"member": "an H atom", "note": "The step is Ge–Ge + a free H atom → Ge• + H–Ge, or a bridge of H. In HSE06 the start lies under 0.03 eV below the top, and so is hardly a minimum. In r²SCAN the start reacted as it relaxed, so it was relaxed again with Ge124–H194 held apart, at about a learned potential's distance. It is no minimum, and energies that count from it depend on that distance. In r²SCAN the program warned that the band's barrier is doubtful. In r²SCAN an atom over 5 Å away moves by over 0.4 Å between the ends, so the energies may include a change in the stack itself. In r²SCAN no point of the path is higher than its start, which stands for the top.", "HSE06": 0.01, "HISS": 0.03, "LC-ωPBE": 0.04, "r²SCAN": 0.0, "r²SCAN+rVV10": 0.0, "RPBE": 0.0}], "agreement": {"margin": 0.05, "all methods": {"on_each_member's_sign": {"agree": 3, "disagree": 0, "too_close_to_tell": 1}, "on_each_pair's_order": {"agree": 6, "disagree": 0}}, "HISS against HSE06": {"on_each_member's_sign": {"agree": 3, "disagree": 0, "too_close_to_tell": 1}, "on_each_pair's_order": {"agree": 6, "disagree": 0}, "mean_difference": 0.0825, "mean_absolute_difference_as_percent_of_the_mean_size": 10.2, "mean_absolute_difference_in_changes_between_members_as_percent_of_their_mean_size": 8.7}, "r²SCAN against HSE06": {"on_each_member's_sign": {"agree": 3, "disagree": 0, "too_close_to_tell": 1}, "on_each_pair's_order": {"agree": 6, "disagree": 0}, "mean_difference": 0.035, "mean_absolute_difference_as_percent_of_the_mean_size": 5.6, "mean_absolute_difference_in_changes_between_members_as_percent_of_their_mean_size": 8.5}, "r²SCAN+rVV10 against HSE06": {"on_each_member's_sign": {"agree": 3, "disagree": 0, "too_close_to_tell": 1}, "on_each_pair's_order": {"agree": 6, "disagree": 0}, "mean_difference": 0.0375, "mean_absolute_difference_as_percent_of_the_mean_size": 5.9, "mean_absolute_difference_in_changes_between_members_as_percent_of_their_mean_size": 9.1}, "RPBE against HSE06": {"on_each_member's_sign": {"agree": 3, "disagree": 0, "too_close_to_tell": 1}, "on_each_pair's_order": {"agree": 6, "disagree": 0}, "mean_difference": -0.0425, "mean_absolute_difference_as_percent_of_the_mean_size": 8.4, "mean_absolute_difference_in_changes_between_members_as_percent_of_their_mean_size": 12.2}}}, {"quantity": "the reverse barrier, in eV", "methods_and_checks": ["Plane-wave PAW DFT, with waves that fade out about a cutoff of 510 eV and end at 561, the one k-point (¼, ¼, ¼) and 0.01 eV of Gaussian smearing. A learned potential proposed each route, and r²SCAN and HSE06 each relaxed its ends and its elastic band, unless a member's note says otherwise. The other hybrids are single points on HSE06's path, and the other functionals on r²SCAN's. Each member has its own lowest route, so the partner atoms can differ, as well as what the series changes. A route has a start and an end. Each is this route's own local minimum, with the reactants or the products side by side, and their lowest form can lie well under it. A site alone was relaxed once from the clean stack's structure, with no search for lower forms. Against 10 measured activation energies of H₂'s reaction with dangling bonds and of the H's loss, with zero-point terms, HSE06 was 0.35 eV off on average (16% of their size). That missed our marks, but beat predicting no change between like cases. The others' mean misses were: HISS 0.36 eV (17%), r²SCAN 0.39 eV (18%). At the Si and Ge of a channel, its barriers counted from H₂ in the gas were on average 0.33 eV too low (21%), and its energies to free an H atom 0.48 eV too high (18%). Some of the measured barriers count from H₂ dissolved in the oxide, which could move that first error by 0.1 eV (6%) either way. Those are all in Si, SiGe, SiC or SiO₂, and no other material's, passivant's or step's energy was checked."], "members": [{"member": "HF", "note": "The step is Ge–Ge + HF → Ge–F + H–Ge. In HSE06 and r²SCAN an atom over 5 Å away moves by over 0.4 Å between the ends, so the energies may include a change in the stack itself.", "HSE06": 1.98, "HISS": 2.34, "r²SCAN": 2.05, "r²SCAN+rVV10": 2.02, "RPBE": 1.64}, {"member": "H₂", "note": "The step is Ge–Ge + H₂ → Ge–H + H–Ge. In HSE06 and r²SCAN an atom over 5 Å away moves by over 0.4 Å between the ends, so the energies may include a change in the stack itself.", "HSE06": 2.57, "HISS": 2.92, "r²SCAN": 2.44, "r²SCAN+rVV10": 2.41, "RPBE": 2.1}, {"member": "H₂O", "note": "The step is Ge–Ge + H₂O → Ge–OH + H–Ge. In HSE06 and r²SCAN an atom over 5 Å away moves by over 0.4 Å between the ends, so the energies may include a change in the stack itself. In r²SCAN the top is that of the reactants' approach, and O194–H196 breaks between later images, so no rates are given. ", "HSE06": 1.27, "HISS": 1.69, "r²SCAN": 1.21, "r²SCAN+rVV10": 1.18, "RPBE": 0.74}, {"member": "an H atom", "note": "The step is Ge–Ge + a free H atom → Ge• + H–Ge, or a bridge of H. In HSE06 the start lies under 0.03 eV below the top, and so is hardly a minimum. In r²SCAN the start reacted as it relaxed, so it was relaxed again with Ge124–H194 held apart, at about a learned potential's distance. It is no minimum, and energies that count from it depend on that distance. In r²SCAN the program warned that the band's barrier is doubtful. In r²SCAN an atom over 5 Å away moves by over 0.4 Å between the ends, so the energies may include a change in the stack itself. In r²SCAN no point of the path is higher than its start, which stands for the top.", "HSE06": 2.28, "HISS": 2.4, "LC-ωPBE": 2.37, "r²SCAN": 2.2, "r²SCAN+rVV10": 2.15, "RPBE": 2.2}], "agreement": {"margin": 0.05, "all methods": {"on_each_member's_sign": {"agree": 4, "disagree": 0}, "on_each_pair's_order": {"agree": 5, "disagree": 1}}, "HISS against HSE06": {"on_each_member's_sign": {"agree": 4, "disagree": 0}, "on_each_pair's_order": {"agree": 6, "disagree": 0}, "mean_difference": 0.312, "mean_absolute_difference_as_percent_of_the_mean_size": 15.4, "mean_absolute_difference_in_changes_between_members_as_percent_of_their_mean_size": 21.7}, "r²SCAN against HSE06": {"on_each_member's_sign": {"agree": 4, "disagree": 0}, "on_each_pair's_order": {"agree": 6, "disagree": 0}, "mean_difference": -0.05, "mean_absolute_difference_as_percent_of_the_mean_size": 4.2, "mean_absolute_difference_in_changes_between_members_as_percent_of_their_mean_size": 14.8}, "r²SCAN+rVV10 against HSE06": {"on_each_member's_sign": {"agree": 4, "disagree": 0}, "on_each_pair's_order": {"agree": 6, "disagree": 0}, "mean_difference": -0.085, "mean_absolute_difference_as_percent_of_the_mean_size": 5.2, "mean_absolute_difference_in_changes_between_members_as_percent_of_their_mean_size": 15.2}, "RPBE against HSE06": {"on_each_member's_sign": {"agree": 4, "disagree": 0}, "on_each_pair's_order": {"agree": 5, "disagree": 1}, "mean_difference": -0.355, "mean_absolute_difference_as_percent_of_the_mean_size": 17.5, "mean_absolute_difference_in_changes_between_members_as_percent_of_their_mean_size": 35.2}}}, {"quantity": "the reaction energy, in eV", "methods_and_checks": ["Plane-wave PAW DFT, with waves that fade out about a cutoff of 510 eV and end at 561, the one k-point (¼, ¼, ¼) and 0.01 eV of Gaussian smearing. A learned potential proposed each route, and r²SCAN and HSE06 each relaxed its ends and its elastic band, unless a member's note says otherwise. The other hybrids are single points on HSE06's path, and the other functionals on r²SCAN's. Each member has its own lowest route, so the partner atoms can differ, as well as what the series changes. A route has a start and an end. Each is this route's own local minimum, with the reactants or the products side by side, and their lowest form can lie well under it. A site alone was relaxed once from the clean stack's structure, with no search for lower forms. Against 10 measured activation energies of H₂'s reaction with dangling bonds and of the H's loss, with zero-point terms, HSE06 was 0.35 eV off on average (16% of their size). That missed our marks, but beat predicting no change between like cases. The others' mean misses were: HISS 0.36 eV (17%), r²SCAN 0.39 eV (18%). At the Si and Ge of a channel, its barriers counted from H₂ in the gas were on average 0.33 eV too low (21%), and its energies to free an H atom 0.48 eV too high (18%). Some of the measured barriers count from H₂ dissolved in the oxide, which could move that first error by 0.1 eV (6%) either way. Those are all in Si, SiGe, SiC or SiO₂, and no other material's, passivant's or step's energy was checked."], "members": [{"member": "HF", "note": "The step is Ge–Ge + HF → Ge–F + H–Ge. In HSE06 and r²SCAN an atom over 5 Å away moves by over 0.4 Å between the ends, so the energies may include a change in the stack itself.", "HSE06": -0.89, "HISS": -1.18, "r²SCAN": -0.83, "r²SCAN+rVV10": -0.79, "RPBE": -0.49}, {"member": "H₂", "note": "The step is Ge–Ge + H₂ → Ge–H + H–Ge. In HSE06 and r²SCAN an atom over 5 Å away moves by over 0.4 Å between the ends, so the energies may include a change in the stack itself.", "HSE06": -1.02, "HISS": -1.28, "r²SCAN": -0.9, "r²SCAN+rVV10": -0.86, "RPBE": -0.62}, {"member": "H₂O", "note": "The step is Ge–Ge + H₂O → Ge–OH + H–Ge. In HSE06 and r²SCAN an atom over 5 Å away moves by over 0.4 Å between the ends, so the energies may include a change in the stack itself. In r²SCAN the top is that of the reactants' approach, and O194–H196 breaks between later images, so no rates are given. ", "HSE06": -0.71, "HISS": -0.97, "r²SCAN": -0.62, "r²SCAN+rVV10": -0.58, "RPBE": -0.32}, {"member": "an H atom", "note": "The step is Ge–Ge + a free H atom → Ge• + H–Ge, or a bridge of H. In HSE06 the start lies under 0.03 eV below the top, and so is hardly a minimum. In r²SCAN the start reacted as it relaxed, so it was relaxed again with Ge124–H194 held apart, at about a learned potential's distance. It is no minimum, and energies that count from it depend on that distance. In r²SCAN the program warned that the band's barrier is doubtful. In r²SCAN an atom over 5 Å away moves by over 0.4 Å between the ends, so the energies may include a change in the stack itself. In r²SCAN no point of the path is higher than its start, which stands for the top.", "HSE06": -2.27, "HISS": -2.37, "LC-ωPBE": -2.34, "r²SCAN": -2.2, "r²SCAN+rVV10": -2.15, "RPBE": -2.2}], "agreement": {"margin": 0.05, "all methods": {"on_each_member's_sign": {"agree": 4, "disagree": 0}, "on_each_pair's_order": {"agree": 6, "disagree": 0}}, "HISS against HSE06": {"on_each_member's_sign": {"agree": 4, "disagree": 0}, "on_each_pair's_order": {"agree": 6, "disagree": 0}, "mean_difference": -0.228, "mean_absolute_difference_as_percent_of_the_mean_size": 18.6, "mean_absolute_difference_in_changes_between_members_as_percent_of_their_mean_size": 11.9}, "r²SCAN against HSE06": {"on_each_member's_sign": {"agree": 4, "disagree": 0}, "on_each_pair's_order": {"agree": 6, "disagree": 0}, "mean_difference": 0.085, "mean_absolute_difference_as_percent_of_the_mean_size": 7.0, "mean_absolute_difference_in_changes_between_members_as_percent_of_their_mean_size": 4.2}, "r²SCAN+rVV10 against HSE06": {"on_each_member's_sign": {"agree": 4, "disagree": 0}, "on_each_pair's_order": {"agree": 6, "disagree": 0}, "mean_difference": 0.128, "mean_absolute_difference_as_percent_of_the_mean_size": 10.4, "mean_absolute_difference_in_changes_between_members_as_percent_of_their_mean_size": 4.0}, "RPBE against HSE06": {"on_each_member's_sign": {"agree": 4, "disagree": 0}, "on_each_pair's_order": {"agree": 6, "disagree": 0}, "mean_difference": 0.315, "mean_absolute_difference_as_percent_of_the_mean_size": 25.8, "mean_absolute_difference_in_changes_between_members_as_percent_of_their_mean_size": 20.8}}}, {"quantity": "the top's height over the separated reactants, with the site neutral, any molecule in the gas and any carrier at the band edge of Ge, in eV", "methods_and_checks": ["Plane-wave PAW DFT, with waves that fade out about a cutoff of 510 eV and end at 561, the one k-point (¼, ¼, ¼) and 0.01 eV of Gaussian smearing. A learned potential proposed each route, and r²SCAN and HSE06 each relaxed its ends and its elastic band, unless a member's note says otherwise. The other hybrids are single points on HSE06's path, and the other functionals on r²SCAN's. Each member has its own lowest route, so the partner atoms can differ, as well as what the series changes. A route has a start and an end. Each is this route's own local minimum, with the reactants or the products side by side, and their lowest form can lie well under it. A site alone was relaxed once from the clean stack's structure, with no search for lower forms. Against 10 measured activation energies of H₂'s reaction with dangling bonds and of the H's loss, with zero-point terms, HSE06 was 0.35 eV off on average (16% of their size). That missed our marks, but beat predicting no change between like cases. The others' mean misses were: HISS 0.36 eV (17%), r²SCAN 0.39 eV (18%). At the Si and Ge of a channel, its barriers counted from H₂ in the gas were on average 0.33 eV too low (21%), and its energies to free an H atom 0.48 eV too high (18%). Some of the measured barriers count from H₂ dissolved in the oxide, which could move that first error by 0.1 eV (6%) either way. Those are all in Si, SiGe, SiC or SiO₂, and no other material's, passivant's or step's energy was checked."], "members": [{"member": "HF", "note": "The step is Ge–Ge + HF → Ge–F + H–Ge. In HSE06 and r²SCAN an atom over 5 Å away moves by over 0.4 Å between the ends, so the energies may include a change in the stack itself.", "HSE06": 0.78, "HISS": 0.78, "r²SCAN": 0.7, "r²SCAN+rVV10": 0.55, "RPBE": 1.15}, {"member": "H₂", "note": "The step is Ge–Ge + H₂ → Ge–H + H–Ge. In HSE06 and r²SCAN an atom over 5 Å away moves by over 0.4 Å between the ends, so the energies may include a change in the stack itself.", "HSE06": 1.62, "HISS": 1.68, "r²SCAN": 1.54, "r²SCAN+rVV10": 1.44, "RPBE": 1.75}, {"member": "H₂O", "note": "The step is Ge–Ge + H₂O → Ge–OH + H–Ge. In HSE06 and r²SCAN an atom over 5 Å away moves by over 0.4 Å between the ends, so the energies may include a change in the stack itself. In r²SCAN the top is that of the reactants' approach, and O194–H196 breaks between later images, so no rates are given. ", "HSE06": 0.27, "HISS": 0.35, "r²SCAN": 0.05, "r²SCAN+rVV10": -0.17, "RPBE": 0.53}, {"member": "an H atom", "note": "The step is Ge–Ge + a free H atom → Ge• + H–Ge, or a bridge of H. In HSE06 the start lies under 0.03 eV below the top, and so is hardly a minimum. In r²SCAN the start reacted as it relaxed, so it was relaxed again with Ge124–H194 held apart, at about a learned potential's distance. It is no minimum, and energies that count from it depend on that distance. In r²SCAN the program warned that the band's barrier is doubtful. In r²SCAN an atom over 5 Å away moves by over 0.4 Å between the ends, so the energies may include a change in the stack itself. In r²SCAN no point of the path is higher than its start, which stands for the top.", "HSE06": 0.04, "HISS": 0.04, "LC-ωPBE": 0.05, "r²SCAN": -0.12, "r²SCAN+rVV10": -0.2, "RPBE": 0.15}], "agreement": {"margin": 0.05, "all methods": {"on_each_member's_sign": {"agree": 2, "disagree": 2}, "on_each_pair's_order": {"agree": 5, "disagree": 0, "too_close_to_tell": 1}}, "HISS against HSE06": {"on_each_member's_sign": {"agree": 3, "disagree": 0, "too_close_to_tell": 1}, "on_each_pair's_order": {"agree": 6, "disagree": 0}, "mean_difference": 0.035, "mean_absolute_difference_as_percent_of_the_mean_size": 5.2, "mean_absolute_difference_in_changes_between_members_as_percent_of_their_mean_size": 5.7}, "r²SCAN against HSE06": {"on_each_member's_sign": {"agree": 2, "disagree": 0, "too_close_to_tell": 2}, "on_each_pair's_order": {"agree": 6, "disagree": 0}, "mean_difference": -0.135, "mean_absolute_difference_as_percent_of_the_mean_size": 19.9, "mean_absolute_difference_in_changes_between_members_as_percent_of_their_mean_size": 9.5}, "r²SCAN+rVV10 against HSE06": {"on_each_member's_sign": {"agree": 2, "disagree": 1, "too_close_to_tell": 1}, "on_each_pair's_order": {"agree": 5, "disagree": 0, "too_close_to_tell": 1}, "mean_difference": -0.273, "mean_absolute_difference_as_percent_of_the_mean_size": 40.2, "mean_absolute_difference_in_changes_between_members_as_percent_of_their_mean_size": 15.0}, "RPBE against HSE06": {"on_each_member's_sign": {"agree": 3, "disagree": 0, "too_close_to_tell": 1}, "on_each_pair's_order": {"agree": 6, "disagree": 0}, "mean_difference": 0.217, "mean_absolute_difference_as_percent_of_the_mean_size": 32.1, "mean_absolute_difference_in_changes_between_members_as_percent_of_their_mean_size": 17.3}}}]}